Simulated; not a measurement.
{"formula": "Cu2AuSiS4", "space_group": "I-42m", "property": "electric field gradients and quadrupole couplings", "method": {"name": "r²SCAN", "program": "dft", "known_error": "These runs use's own PAW data, which differ from the ground state's."}, "notes": ["The gradients are for atoms at rest. Vzz is the tensor's principal value of largest size. A coupling is the size of eQVzz/h, for the isotope's tabulated quadrupole moment Q (Stone, IAEA, INDC(NDS)-0833, 2021).", "Spin–orbit coupling is left out, which can move the gradients at and beside Au. In our tests it moved some heavy elements' by next to nothing, and Bi's in Bi₂Se₃ by over half."], "caution": "Some of these results are doubtful; see the notes after them.", "structure": {"cell": {"a": 5.423, "c": 10.081}, "sites": [["Cu", "4d", 0, 0.5, 0.25], ["Au", "2a", 0, 0, 0], ["Si", "2b", 0, 0, 0.5], ["S", "8i", 0.2235, 0.2235, 0.3726]], "relaxed_in": "r²SCAN", "starting_structure": "a calculated one from the Alexandria database"}, "values": {"sites": {"Cu": {"Vzz_1e21_V_per_m2": -0.73, "asymmetry": 0.0, "isotope": "63Cu", "quadrupole_coupling_size_MHz": 3.87, "highest_NQR_line_MHz": 1.93}, "Au": {"Vzz_1e21_V_per_m2": 10.2, "asymmetry": 0.0, "Vzz_axis": "along c", "isotope": "197Au", "quadrupole_coupling_size_MHz": 135, "highest_NQR_line_MHz": 67.6}, "Si": {"Vzz_1e21_V_per_m2": -0.4, "asymmetry": 0.0}, "S": {"Vzz_1e21_V_per_m2": 8.08, "asymmetry": 0.65, "isotope": "33S", "quadrupole_coupling_size_MHz": 13.6, "highest_NQR_line_MHz": 7.23}}}, "ground_state": {"method": "r²SCAN", "program": "dft", "energy_above_hull_meV_per_atom": 67, "magnetic_order": "none"}, "notes_on_the_results": {"notes": ["By Löwdin's projections in the DFT code, Au's d orbitals hold 9.70 electrons, and dxy + dx²−y² − (dxz + dyz)/2 − dz² is −0.09, with z along the axis of Vzz. These counts move charge from anions to cations, so they compare only between sites with like neighbours, and to about 0.03 electron. A positive imbalance makes Vzz more positive, but uneven p orbitals, which aren't counted, often outweigh it.", "The gradient at Au is less sure than the known error says. Those of linear gold(I) were 11 to 38% too small, and those of square-planar gold(III) up to 1.9 mm/s off, most of all where the measured one is near zero.", "At Cu, Si and S, a coarser mesh of k-points may change the gradient by up to a quarter, or by 0.04 × 10²¹ V/m² where it is small."]}, "run_times": {"this_property": ["r²SCAN single point with electric field gradients (8 atoms, 15×15×15 k-mesh): 2.5 min on 4 vCPUs (Intel Xeon).", "r²SCAN single point with electric field gradients on a coarser k-mesh as a check (8 atoms, 1,600 k-points): 91 s on 4 vCPUs (Intel Xeon).", "r²SCAN single point (8 atoms, 600 k-points): 25 s on 4 vCPUs (Intel Xeon).", "Together these used 18 vCPU-minutes."]}}